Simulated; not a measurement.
{"formula": "Ca2AuAl7", "space_group": "P-4m2", "property": "relaxed structure and formation energy", "method": {"name": "r²SCAN", "program": "dft", "known_error": "On alloys and other crystals with few anions or none in our tests, it missed measured formation enthalpies by 0.05 eV per atom and volumes by 1.5% on average. Its competing phases and elements may have used any of our builds. Put on one zero, their energies agreed within 0.13 meV per atom in nine of ten, but about one magnetic run in fifty ended in another state."}, "notes": ["A learned potential took the relaxation's first steps, and DFT finished it. No distortion of lower symmetry was looked for, except any that an order of spins or orbitals brings, so the crystal may be unstable against one.", "The values with spin–orbit coupling rest on a further run, with no atom moved. All the others leave it out.", "The hull is built from a list of measured and predicted phases of these elements, in the same method. Most of those were relaxed by a learned potential and then loosely by DFT, which in a few left the potential's cell as it was.", "In our tests the cohesive energies of 22 transition metals missed by 0.4 eV per atom on average, and a compound carries its elements' errors in proportion.", "The states at the Fermi level are averaged over about 0.1 eV.", "A label such as Al1 counts that element's sites, in the structure's order.", "The formation energy is relative to fcc Ca, fcc Au and fcc Al."], "structure": {"cell": {"a": 4.248, "c": 11.363}, "sites": [["Ca", "2g", 0, 0.5, 0.2423], ["Au", "1a", 0, 0, 0], ["Al", "1b", 0.5, 0.5, 0], ["Al", "1c", 0.5, 0.5, 0.5], ["Al", "1d", 0, 0, 0.5], ["Al", "2g", 0, 0.5, 0.6411], ["Al", "2g", 0, 0.5, 0.8667]], "relaxed_in": "r²SCAN", "before_relaxation": {"source": "a calculated one from the Alexandria database", "space_group": "P-4m2", "cell": {"a": 4.274, "c": 11.375}, "sites": [["Ca", "2g", 0, 0.5, 0.2442], ["Au", "1a", 0, 0, 0], ["Al", "1b", 0.5, 0.5, 0], ["Al", "1c", 0.5, 0.5, 0.5], ["Al", "1d", 0, 0, 0.5], ["Al", "2g", 0, 0.5, 0.6408], ["Al", "2g", 0, 0.5, 0.8663]]}}, "values": {"formation_energy_eV_per_atom": -0.345, "energy_above_hull_meV_per_atom": 54, "cohesive_energy_eV_per_atom": 3.62, "band_gap_eV": 0.0, "states_at_fermi_level_per_eV_per_atom": 0.2, "unenhanced_sommerfeld_coefficient_mJ_per_K2_per_mol_of_atoms": 0.47, "density_g_per_cm3": 3.77, "volume_Å3_per_atom": 20.5, "magnetic_order": "none", "formation_energy_with_spin_orbit_eV_per_atom": -0.352, "band_gap_with_spin_orbit_eV": 0.0, "states_at_fermi_level_with_spin_orbit_per_eV_per_atom": 0.2, "dimensions_of_bonding": 3, "is_polar": false, "nearest_neighbours_Å": {"Al–Al": 2.56, "Au–Al": 2.61, "Ca–Al": 3.25}, "neighbours": {"Ca": "14 Al at 3.25 to 3.62 Å and 2 Au at 3.48 Å", "Au": "8 Al (4 at 2.61 and 4 at 3.00 Å) and 4 Ca at 3.48 Å [distorted cuboctahedron]", "Al1": "4 Al at 2.61 Å, 4 Au at 3.00 Å and 4 Ca at 3.48 Å [distorted cuboctahedron]", "Al2 and Al3": "8 Al (4 at 2.66 and 4 at 3.00 Å) and 4 Ca at 3.62 Å [distorted cuboctahedron]", "Al4": "5 Al (1 at 2.56 and 4 at 2.66 Å) and 4 Ca at 3.28 Å", "Al5": "3 Al (1 at 2.56 and 2 at 2.61 Å), 2 Au at 2.61 Å and 4 Ca at 3.25 Å"}, "lowest_mixture_of_other_formulas": [{"formula": "CaAuAl3", "space_group": "I4mm", "share_of_atoms": 0.5, "formation_energy_eV_per_atom": -0.54, "structure_is_from": "the Materials Project"}, {"formula": "CaAl2", "space_group": "Fd-3m", "share_of_atoms": 0.3, "formation_energy_eV_per_atom": -0.363, "structure_is_from": "the Materials Project"}, {"formula": "Al", "share_of_atoms": 0.2}], "energy_above_that_mixture_meV_per_atom": 34}, "notes_on_the_results": {"notes": ["The crystal lies 54 meV per atom above another structure of this formula, one built by analogy with a form of Ca₂AuGa₇, in space group P4mm. That structure has a formation energy of −0.399 eV per atom and 20.4 Å³ per atom, and is listed with 10 atoms in its primitive cell. On its own mesh of k-points, that structure's gap is zero in r²SCAN.", "No moments survive from a start with parallel spins."]}, "run_times": {"relaxation_and_ground_state": ["The learned potential PET-MAD, first guess at the structure, which DFT may not use (10 atoms): 8 s on 4 vCPUs (AMD EPYC).", "r²SCAN single point, 4 runs (10 atoms): from 12 s (144 k-points, light settings) to 36 s (144 k-points, spin-polarised, light settings) on 4 vCPUs (Intel Xeon), summing to 92 s.", "r²SCAN relaxation (10 atoms, 196 k-points, 6 steps): 10 s on 16 vCPUs (Intel Xeon).", "r²SCAN single point with band energies (10 atoms, 256 k-points, bands at 121 k-points): 16 s on 16 vCPUs (Intel Xeon).", "r²SCAN single point with density of states (10 atoms, 147 k-points, 1,176-point k-mesh for the density of states): 9 s on 16 vCPUs (Intel Xeon).", "r²SCAN+SOC single point with density of states (10 atoms, 147 k-points, 1,176-point k-mesh for the density of states): 21 s on 16 vCPUs (Intel Xeon).", "Together these used 22 vCPU-minutes."]}}